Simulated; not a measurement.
{"series": "Crystals of Ga with 3 ligands bound by 1 O and 1 S", "what_changes": "the ligands, or the crystal's form", "about": "These values are gathered from the members' own records, and the series may have further members that aren't given here. A pair of members is compared in the methods that have both. The methods disagree on it if two put it in opposite orders, each by more than any stated margin, and it's otherwise too close to tell if one is within that margin. Signs are counted likewise. A percentage is null where the mean size is within the margin. Agreement between methods doesn't show that they're right.", "quantities": [{"quantity": "the static energy of sublimation, in kJ/mol", "methods_and_checks": ["Plane-wave PAW DFT in VASP 6.6.1, at 520 eV, without spin–orbit coupling. rev-vdW-DF2 relaxed the crystal, with its cell and in its starting symmetry unless a mode at Γ proved clearly unstable, and the free molecule. r²SCAN-D4, r²SCAN+rVV10 and, in all but the dearest crystals, PBE0-D4 are single points on those structures. The compound is taken to stay this crystal and to evaporate whole: melting, other crystal forms, the loss of a ligand and decomposition weren't calculated, so a value doesn't show that it can be sublimed. In a check against measurements, rev-vdW-DF2 met our marks for enthalpies and temperatures, but missed our mark for changes between like compounds. They're mostly halides, carbonyls, cyclopentadienyls and β-diketonates, with no amide or alkoxide. Some vibrations, single points and gases' shapes were redone after its first scores. On 69 measured crystals the enthalpy's mean error was 13% in rev-vdW-DF2, 13% in r²SCAN-D4, 19% in r²SCAN+rVV10 and 11% in PBE0-D4, with biases of +8%, +3%, +17% and +3%. Part of that is the measurements', as two of one compound differ by 13% on average, in the 39 that have several. In rev-vdW-DF2 the change between 92 like pairs was off by 14 kJ/mol (81% of its mean size), with the right sign in 40 of the 53 changes of 10 kJ/mol or more. On 29, the kelvins at which a measured pressure is reached were off by 8%, 12%, 8% and 12%, in that order of methods, and the pressures by a mean 1.0, 1.6, 1.0 and 1.7 powers of ten. For the 16 metal-organics, hypothetical packings included, log10 of the calculated pressure over the measured one averaged +1.2, +1.9, +0.1 and +2.4, and 9 M(acac)3's entropies of sublimation were 12 to 20% too high, which r²SCAN+rVV10's high enthalpies offset. Hypothetical packings were off by 24% in 25 enthalpies and 15% in 6 temperatures, in rev-vdW-DF2. The worst temperature, ZrBr4's, was off by -44%."], "members": [{"member": "Ga(C5H10NOS)3 (C5H10NOS is CCN(CC)C(=O)[S-]) in P-1, hypothetical, packed as its analogue in COD 7027084", "rev-vdW-DF2": 179.3, "r²SCAN-D4": 158.2, "r²SCAN+rVV10": 178.2, "PBE0-D4": 158.0}, {"member": "Ga(C7H14NOS)3 (C7H14NOS is CC(C)N(C(=O)[S-])C(C)C) in P-1, hypothetical, packed as its analogue in COD 7213025", "note": "In the gas Ga–O is over 6% from the crystal's length, so the molecule's own bonding changes as it leaves. Free Ga(C7H14NOS)3 has 2 modes under 15 cm⁻¹ in size. Unless it's only a group's turning, such a mode swings too far in the harmonic model, and each may overstate the pressure two to four times.", "rev-vdW-DF2": 180.4, "r²SCAN-D4": 152.4, "r²SCAN+rVV10": 176.8, "PBE0-D4": 150.1}], "agreement": {"margin": 2.0, "all methods": {"on_each_member's_sign": {"agree": 2, "disagree": 0}, "on_each_pair's_order": {"agree": 0, "disagree": 0, "too_close_to_tell": 1}}, "r²SCAN-D4 against rev-vdW-DF2": {"on_each_member's_sign": {"agree": 2, "disagree": 0}, "on_each_pair's_order": {"agree": 0, "disagree": 0, "too_close_to_tell": 1}, "mean_difference": -24.6, "mean_absolute_difference_as_percent_of_the_mean_size": 13.7, "mean_absolute_difference_in_changes_between_members_as_percent_of_their_mean_size": null}, "r²SCAN+rVV10 against rev-vdW-DF2": {"on_each_member's_sign": {"agree": 2, "disagree": 0}, "on_each_pair's_order": {"agree": 0, "disagree": 0, "too_close_to_tell": 1}, "mean_difference": -2.35, "mean_absolute_difference_as_percent_of_the_mean_size": 1.3, "mean_absolute_difference_in_changes_between_members_as_percent_of_their_mean_size": null}, "PBE0-D4 against rev-vdW-DF2": {"on_each_member's_sign": {"agree": 2, "disagree": 0}, "on_each_pair's_order": {"agree": 0, "disagree": 0, "too_close_to_tell": 1}, "mean_difference": -25.8, "mean_absolute_difference_as_percent_of_the_mean_size": 14.3, "mean_absolute_difference_in_changes_between_members_as_percent_of_their_mean_size": null}}}]}